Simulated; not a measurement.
{"formula": "ZrNBr", "space_group": "R-3m", "property": "spin–orbit splittings at the band edges", "method": {"name": "r²SCAN with spin–orbit coupling", "program": "dft", "known_error": "In our tests on 11 semiconductors with no atom heavier than tellurium, r²SCAN's split-off energies were typically 5% under the measured ones (in Carrier and Wei, arXiv:cond-mat/0403409), while its gaps are usually too narrow, and its spin splittings have had only one test against measurement (Sakano et al., arXiv:1205.3005)."}, "notes": ["The bands, and so the gap, were made self-consistent with spin–orbit coupling, with no atom moved.", "The crystal has an inversion, which with time reversal keeps every level twofold, so no band's spins are split.", "Coordinates of k are in the reciprocal axes of the conventional cell.", "The remaining notes are on the crystal's structure and ground state.", "The gap in r²SCAN+rVV10 is typically 20 to 30% too narrow, by our tests."], "values": {"r²SCAN_gap_without_the_coupling_eV": 1.74, "r²SCAN_gap_with_the_coupling_eV": 1.72, "valence_top_at": "Γ", "conduction_bottom_at": "near k = (0.33, 0.33, 0.11)", "valence_spin_splitting_meV": 0, "valence_spin_splitting_coefficient_α_eV_Å": 0, "conduction_spin_splitting_meV": 0, "conduction_spin_splitting_coefficient_α_eV_Å": 0}, "structure": {"cell": {"a": 3.641, "c": 29.342}, "sites": [["Zr", "6c", 0, 0, 0.1224], ["N", "6c", 0, 0, 0.1961], ["Br", "6c", 0, 0, 0.3884]], "relaxed_in": "r²SCAN+rVV10", "starting_structure": "a calculated one from the Materials Project"}, "ground_state": {"method": "r²SCAN+rVV10", "program": "dft", "energy_above_hull_meV_per_atom": 0, "magnetic_order": "none"}, "notes_on_the_results": {"notes": ["Without the coupling, neither edge is a threefold level that lies clear of the other bands, so no split-off energy is given."]}, "run_times": {"this_property": ["r²SCAN single point, 2 runs (6 atoms): 6 s (100 k-points) and 9 s (432 k-points) on 4 vCPUs (AMD EPYC).", "r²SCAN single point with band energies, 2 runs (6 atoms, 100 k-points): 7 s (bands at 33 k-points) and 8 s (bands at 81 k-points) on 4 vCPUs (AMD EPYC).", "r²SCAN+SOC single point with band energies (6 atoms, 100 k-points, with a search for the band edges over many further k-points): 9 s on 16 vCPUs (AMD EPYC).", "Together these used 4.4 vCPU-minutes."]}}